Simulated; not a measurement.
{"material": "amorphous Sn₆₃Ga₂₇W₁₀ oxide", "nominal_atomic_percent": {"Ga": 9.11, "O": 66.27, "Sn": 21.25, "W": 3.37}, "how_its_cells_were_made": "The learned potential PET-MAD-S 1.6 cooled 6 melts of about 101 atoms (starting temperature 3400 to 3800 K) at 74 to 84 K/ps, with its pressure corrected to DFT's, to 45% of their starting temperature, and then to 300 K in a few ps. VASP, in r²SCAN+rVV10 without spin, then relaxed each glass's atoms and volume at 0 K. Springs kept the hot anions from pairing. So fast a quench leaves more disorder than a real glass has, and the composition may really crystallise or unmix.", "cell": "Number 1 of 6. One cell's values scatter about the glass's.", "atoms_in_the_cell": {"Ga": 10, "O": 68, "Sn": 22, "W": 3}, "structure": {"method": "A learned potential's quench, last relaxed in r²SCAN+rVV10 by our DFT code.", "cubic_cell_side_angstrom": 10.889, "positions_angstrom": {"Ga": [[1.46, 2.24, 4.7], [9.8, 1.83, 6.49], [3.73, 5.65, 4.72], [8.19, 8.41, 4.82], [1.83, 6.77, 0.07], [6.99, 3.74, 7.68], [6.73, 1.31, 0.56], [3.43, 7.78, 2.75], [4.67, 2.5, 3.56], [3.5, 1.48, 0.43]], "O": [[0.46, 8.78, 6.87], [4.58, 6.87, 1.5], [2.04, 7.84, 9.42], [3.45, 10.37, 5.33], [4.94, 6.26, 9.56], [7.25, 6.22, 0.62], [6.84, 2.87, 1.87], [0.19, 6.24, 7.36], [0.49, 3.13, 1.11], [0.79, 3.87, 3.66], [0.14, 6.49, 10.32], [10.27, 1.61, 10.11], [2.99, 2.67, 9.98], [5.15, 4.22, 0.3], [0.05, 5.93, 2.02], [7.67, 2.43, 10.33], [2.81, 5.88, 3.08], [10.6, 0.73, 7.75], [7.58, 10.62, 10.51], [1.75, 0.77, 0.2], [9.26, 4.48, 0.4], [8.85, 4.7, 3.04], [3.65, 9.62, 2.64], [6.13, 2.27, 6.69], [5.24, 10.45, 7.29], [5.14, 0.75, 10.67], [2.43, 2.86, 7.43], [4.54, 8.9, 9.85], [8.56, 8.14, 6.58], [0.27, 2.98, 5.96], [2.41, 0.23, 8.42], [9.68, 2.2, 2.68], [10.29, 9.33, 9.62], [5.49, 7.55, 7.19], [4.93, 4.36, 3.51], [5.2, 3.61, 8.42], [2.69, 5.17, 0.26], [7.4, 6.76, 4.29], [7.31, 0.45, 2.13], [1.7, 1.38, 3.03], [4.5, 4.89, 6.14], [6.97, 8.29, 9.39], [6.76, 8.79, 1.28], [0.39, 3.64, 8.82], [8.59, 9.56, 3.36], [2.76, 5.5, 8.29], [1.87, 7.88, 1.48], [9.85, 5.39, 5.39], [6.6, 9.55, 5.14], [1.06, 0.37, 5.29], [8.56, 1.05, 5.28], [7.66, 0.03, 7.98], [10.02, 7.71, 4.24], [9.62, 10.74, 0.93], [4.37, 7.43, 4.44], [3.07, 8.45, 6.9], [1.89, 5.63, 5.56], [1.65, 8.25, 4.15], [7.58, 3.53, 4.83], [9.05, 6.87, 8.97], [9.41, 8.11, 1.32], [3.36, 2.42, 4.92], [7.4, 5.32, 6.66], [0.5, 10.07, 2.57], [7.67, 4.66, 9.24], [8.71, 2.85, 7.65], [6.0, 1.38, 4.2], [3.85, 2.55, 1.9]], "Sn": [[1.91, 10.22, 6.79], [3.76, 7.43, 8.44], [0.21, 8.07, 2.56], [9.38, 3.37, 9.49], [6.75, 0.46, 6.12], [7.41, 7.09, 7.78], [9.27, 0.03, 9.22], [0.07, 7.77, 8.66], [7.12, 4.2, 0.35], [4.77, 8.86, 5.76], [0.56, 7.17, 5.56], [0.27, 1.04, 1.57], [1.35, 1.75, 9.14], [5.99, 10.18, 9.17], [3.96, 4.84, 1.83], [3.87, 4.45, 9.61], [2.18, 10.36, 3.7], [9.17, 6.55, 0.06], [7.83, 2.01, 3.48], [5.74, 7.55, 0.04], [4.26, 3.04, 6.67], [1.27, 4.53, 7.17]], "W": [[8.23, 9.76, 1.64], [8.23, 5.23, 4.8], [10.57, 4.18, 2.34]]}}, "density": {"method": "The volume that VASP's r²SCAN+rVV10 gave after the learned potential's quench.", "known_error": "It was 4% from the measured density (root mean square) in 45 oxide glasses and dense films.", "g_per_cm3": 6.36}, "thermal_conductivity": {"method": "Calculated by the harmonic theory of Allen and Feldman, in r²SCAN+rVV10 without spin, by our plane-wave PAW DFT code. That relaxed the cell's atoms again at its volume, to 0.003 eV/Å, and found its force constants by perturbation theory, at 500 eV and Γ. They were interpolated to 4×4×4 wavevectors, with the long-ranged forces of the Born charges. A mode's diffusivity sums its couplings to the others by the heat flux, and we gave that sum's delta function a Gaussian's standard deviation of 1.1 meV, which is four spacings of the lower half of the modes. The modes have Bose–Einstein statistics, and the structure is frozen at every temperature. Anharmonicity, the long free paths of sound waves, any electrons' heat and a film's interfaces are left out.", "known_error": "It usually reads low, and it failed its check on films. For about 55 bulk oxide glasses at room temperature, it gave a median 0.8 of the measured value, and 0.65 to 1.1 for eight in ten. About a quarter of those were measured as diffusivities, which we multiplied by our own heat capacities. For 19 oxide and nitride films the median was 0.8 too, but that range was 0.5 to 1.6, and it predicted the changes between one laboratory's films no better than assuming none. In–Zn and In–Ga–Zn oxides read 0.45 to 0.75, and no oxide of Hf or Zr could be checked. Other temperatures are nearly unchecked, and the cold values can be much lower still, as Si₃N₄'s was at 100 K.", "at_300_k_w_per_m_k": 0.783, "along_x_y_and_z_at_300_k_w_per_m_k": [0.755, 0.78, 0.814], "by_temperature_w_per_m_k": {"100 K": 0.408, "150 K": 0.554, "200 K": 0.658, "250 K": 0.731, "300 K": 0.783, "400 K": 0.848, "500 K": 0.883, "600 K": 0.905}}, "dielectric_response": {"method": "Perturbation theory in r²SCAN+rVV10 by our DFT code, on a shifted 2×2×2 mesh, with the ions' part from the harmonic modes at Γ. One soft mode can dominate that part in a cell.", "known_error": "These weren't themselves checked against measurements. In 356 oxide cells both constants were a median 2% above those of a method in VASP, whose static constant erred by about 25% against measured oxides. That one was 1.6 to 1.8 times too high for five of nine films with much La or Zr, and only 0.4 to 0.6 of the four highest measured constants, those of Nb₂O₅, SrTa₂O₆, LaLuO₃ and a bismuth borate.", "electronic_dielectric_constant": 4.15, "static_dielectric_constant": 14.2, "mean_born_charges_e": {"Ga": 3.11, "O": -2.05, "Sn": 4.14, "W": 5.82}}, "run_times": ["r²SCAN+rVV10 relaxation, perturbation theory with a field and Allen–Feldman sums in our DFT code (103 atoms): 821 s on 16 vCPUs (AMD EPYC)."]}